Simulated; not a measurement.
{"series": "A molecule breaks one of a surface atom's bonds (the etchant: HF; the proton's relay: a group of the surface; the surface: amorphous Si₃N₄ with 4.3 NH₂ and 4.3 NH per nm²; the site: 2; the bond: to *N (a back bond); the atom's bonds to the solid: 3)", "what_changes": "the atom's end groups", "about": "These values are gathered from the members' own records, and the series may have further members that aren't given here. A pair of members is compared in the methods that have both. The methods disagree on it if two put it in opposite orders, each by more than any stated margin, and it's otherwise too close to tell if one is within that margin. Signs are counted likewise. A percentage is null where the mean size is within the margin. Agreement between methods doesn't show that they're right.", "quantities": [{"quantity": "the barrier from the lowest earlier minimum on the surface to the saddle, in eV", "methods_and_checks": ["Plane-wave PAW DFT on slabs in VASP 6.6.1, with no zero-point terms. A learned potential proposed the structures, r²SCAN+rVV10 converged them, and any other method is a single point on those. Where 17 saddles from the same search were set against experiments, mostly for small molecules on silicon and metals, r²SCAN+rVV10's energy from the gas was off by 0.38 eV on average (70% of their mean size), and too low in 16. Against seven measured activation energies of eliminations from silanes, halodisilanes and germanes in the gas, r²SCAN+rVV10 with zero-point terms was off by 0.18 eV on average (8%), and missed our mark on the changes between like reactions (0.28 eV off, or about 100% of their mean size). On those molecules ωB97M-V (7%) and CCSD(T) (5%) met our marks. The highest step of one atom's removal didn't predict the measured activation energies of eight whole etches of Si and SiO₂, and missed our mark. Three of those, all by halogens or their atoms, had a stage for which no path to a stable product was found, and the other five were off by 0.8 eV on average (about 80%). These checks, and any counts of repeated searches, are from calculations in our DFT code, another code. The quickest 26 of 28 steps that were searched afresh in both codes had the same sort of outcome, though in one a search found only a part of the path. Their r²SCAN+rVV10 barriers and other energies differed by a mean 0.018 eV (under 2%), and by at most 0.05 eV but for two reaction energies (0.13 and 0.28 eV), whose searches probably found different products. The other 2 weren't compared. RPBE has no dispersion term, so can put a state that dispersion binds, as it does a large adsorbed molecule, far too high. The methods' agreement is therefore also counted without it."], "members": [{"member": "(NH₂)", "note": "Its own record lists a doubt. Its path starts with one bond already parted, for which no saddle was located. In its adsorbed complex a proton is shared or has passed to a base.", "r²SCAN+rVV10": 1.01, "HSE06-D3(BJ)": 1.02, "rev-vdW-DF2": 1.03, "RPBE": 1.06}, {"member": "F", "note": "Its own record lists a doubt.", "r²SCAN+rVV10": 1.06, "HSE06-D3(BJ)": 1.07, "rev-vdW-DF2": 1.08, "RPBE": 1.09}], "agreement": {"margin": 0.03, "all methods but RPBE": {"on_each_member's_sign": {"agree": 2, "disagree": 0}, "on_each_pair's_order": {"agree": 1, "disagree": 0}}, "all methods": {"on_each_member's_sign": {"agree": 2, "disagree": 0}, "on_each_pair's_order": {"agree": 0, "disagree": 0, "too_close_to_tell": 1}}, "HSE06-D3(BJ) against r²SCAN+rVV10": {"on_each_member's_sign": {"agree": 2, "disagree": 0}, "on_each_pair's_order": {"agree": 1, "disagree": 0}, "mean_difference": 0.01, "mean_absolute_difference_as_percent_of_the_mean_size": 1.0, "mean_absolute_difference_in_changes_between_members_as_percent_of_their_mean_size": 0.0}, "rev-vdW-DF2 against r²SCAN+rVV10": {"on_each_member's_sign": {"agree": 2, "disagree": 0}, "on_each_pair's_order": {"agree": 1, "disagree": 0}, "mean_difference": 0.02, "mean_absolute_difference_as_percent_of_the_mean_size": 1.9, "mean_absolute_difference_in_changes_between_members_as_percent_of_their_mean_size": 0.0}, "RPBE against r²SCAN+rVV10": {"on_each_member's_sign": {"agree": 2, "disagree": 0}, "on_each_pair's_order": {"agree": 0, "disagree": 0, "too_close_to_tell": 1}, "mean_difference": 0.04, "mean_absolute_difference_as_percent_of_the_mean_size": 3.9, "mean_absolute_difference_in_changes_between_members_as_percent_of_their_mean_size": 40.0}}}, {"quantity": "the largest rise on the whole way from the reactants to the products, any desorption included, in eV", "methods_and_checks": ["Plane-wave PAW DFT on slabs in VASP 6.6.1, with no zero-point terms. A learned potential proposed the structures, r²SCAN+rVV10 converged them, and any other method is a single point on those. Where 17 saddles from the same search were set against experiments, mostly for small molecules on silicon and metals, r²SCAN+rVV10's energy from the gas was off by 0.38 eV on average (70% of their mean size), and too low in 16. Against seven measured activation energies of eliminations from silanes, halodisilanes and germanes in the gas, r²SCAN+rVV10 with zero-point terms was off by 0.18 eV on average (8%), and missed our mark on the changes between like reactions (0.28 eV off, or about 100% of their mean size). On those molecules ωB97M-V (7%) and CCSD(T) (5%) met our marks. The highest step of one atom's removal didn't predict the measured activation energies of eight whole etches of Si and SiO₂, and missed our mark. Three of those, all by halogens or their atoms, had a stage for which no path to a stable product was found, and the other five were off by 0.8 eV on average (about 80%). These checks, and any counts of repeated searches, are from calculations in our DFT code, another code. The quickest 26 of 28 steps that were searched afresh in both codes had the same sort of outcome, though in one a search found only a part of the path. Their r²SCAN+rVV10 barriers and other energies differed by a mean 0.018 eV (under 2%), and by at most 0.05 eV but for two reaction energies (0.13 and 0.28 eV), whose searches probably found different products. The other 2 weren't compared. RPBE has no dispersion term, so can put a state that dispersion binds, as it does a large adsorbed molecule, far too high. The methods' agreement is therefore also counted without it."], "members": [{"member": "(NH₂)", "note": "Its own record lists a doubt. Its path starts with one bond already parted, for which no saddle was located. In its adsorbed complex a proton is shared or has passed to a base.", "r²SCAN+rVV10": 1.01, "HSE06-D3(BJ)": 1.02, "rev-vdW-DF2": 1.03, "RPBE": 1.06}, {"member": "F", "note": "Its own record lists a doubt.", "r²SCAN+rVV10": 1.06, "HSE06-D3(BJ)": 1.07, "rev-vdW-DF2": 1.08, "RPBE": 1.09}], "agreement": {"margin": 0.03, "all methods but RPBE": {"on_each_member's_sign": {"agree": 2, "disagree": 0}, "on_each_pair's_order": {"agree": 1, "disagree": 0}}, "all methods": {"on_each_member's_sign": {"agree": 2, "disagree": 0}, "on_each_pair's_order": {"agree": 0, "disagree": 0, "too_close_to_tell": 1}}, "HSE06-D3(BJ) against r²SCAN+rVV10": {"on_each_member's_sign": {"agree": 2, "disagree": 0}, "on_each_pair's_order": {"agree": 1, "disagree": 0}, "mean_difference": 0.01, "mean_absolute_difference_as_percent_of_the_mean_size": 1.0, "mean_absolute_difference_in_changes_between_members_as_percent_of_their_mean_size": 0.0}, "rev-vdW-DF2 against r²SCAN+rVV10": {"on_each_member's_sign": {"agree": 2, "disagree": 0}, "on_each_pair's_order": {"agree": 1, "disagree": 0}, "mean_difference": 0.02, "mean_absolute_difference_as_percent_of_the_mean_size": 1.9, "mean_absolute_difference_in_changes_between_members_as_percent_of_their_mean_size": 0.0}, "RPBE against r²SCAN+rVV10": {"on_each_member's_sign": {"agree": 2, "disagree": 0}, "on_each_pair's_order": {"agree": 0, "disagree": 0, "too_close_to_tell": 1}, "mean_difference": 0.04, "mean_absolute_difference_as_percent_of_the_mean_size": 3.9, "mean_absolute_difference_in_changes_between_members_as_percent_of_their_mean_size": 40.0}}}, {"quantity": "the saddle's energy from the gas, in eV", "methods_and_checks": ["Plane-wave PAW DFT on slabs in VASP 6.6.1, with no zero-point terms. A learned potential proposed the structures, r²SCAN+rVV10 converged them, and any other method is a single point on those. Where 17 saddles from the same search were set against experiments, mostly for small molecules on silicon and metals, r²SCAN+rVV10's energy from the gas was off by 0.38 eV on average (70% of their mean size), and too low in 16. Against seven measured activation energies of eliminations from silanes, halodisilanes and germanes in the gas, r²SCAN+rVV10 with zero-point terms was off by 0.18 eV on average (8%), and missed our mark on the changes between like reactions (0.28 eV off, or about 100% of their mean size). On those molecules ωB97M-V (7%) and CCSD(T) (5%) met our marks. The highest step of one atom's removal didn't predict the measured activation energies of eight whole etches of Si and SiO₂, and missed our mark. Three of those, all by halogens or their atoms, had a stage for which no path to a stable product was found, and the other five were off by 0.8 eV on average (about 80%). These checks, and any counts of repeated searches, are from calculations in our DFT code, another code. The quickest 26 of 28 steps that were searched afresh in both codes had the same sort of outcome, though in one a search found only a part of the path. Their r²SCAN+rVV10 barriers and other energies differed by a mean 0.018 eV (under 2%), and by at most 0.05 eV but for two reaction energies (0.13 and 0.28 eV), whose searches probably found different products. The other 2 weren't compared. RPBE has no dispersion term, so can put a state that dispersion binds, as it does a large adsorbed molecule, far too high. The methods' agreement is therefore also counted without it."], "members": [{"member": "(NH₂)", "note": "Its own record lists a doubt. Its path starts with one bond already parted, for which no saddle was located. In its adsorbed complex a proton is shared or has passed to a base.", "r²SCAN+rVV10": -0.02, "HSE06-D3(BJ)": 0.15, "rev-vdW-DF2": -0.05, "RPBE": 0.47}, {"member": "F", "note": "Its own record lists a doubt.", "r²SCAN+rVV10": 0.25, "HSE06-D3(BJ)": 0.38, "rev-vdW-DF2": 0.23, "RPBE": 0.64}], "agreement": {"margin": 0.03, "all methods but RPBE": {"on_each_member's_sign": {"agree": 1, "disagree": 1}, "on_each_pair's_order": {"agree": 1, "disagree": 0}}, "all methods": {"on_each_member's_sign": {"agree": 1, "disagree": 1}, "on_each_pair's_order": {"agree": 1, "disagree": 0}}, "HSE06-D3(BJ) against r²SCAN+rVV10": {"on_each_member's_sign": {"agree": 1, "disagree": 0, "too_close_to_tell": 1}, "on_each_pair's_order": {"agree": 1, "disagree": 0}, "mean_difference": 0.15, "mean_absolute_difference_as_percent_of_the_mean_size": 111.1, "mean_absolute_difference_in_changes_between_members_as_percent_of_their_mean_size": 14.8}, "rev-vdW-DF2 against r²SCAN+rVV10": {"on_each_member's_sign": {"agree": 1, "disagree": 0, "too_close_to_tell": 1}, "on_each_pair's_order": {"agree": 1, "disagree": 0}, "mean_difference": -0.025, "mean_absolute_difference_as_percent_of_the_mean_size": 18.5, "mean_absolute_difference_in_changes_between_members_as_percent_of_their_mean_size": 3.7}, "RPBE against r²SCAN+rVV10": {"on_each_member's_sign": {"agree": 1, "disagree": 0, "too_close_to_tell": 1}, "on_each_pair's_order": {"agree": 1, "disagree": 0}, "mean_difference": 0.44, "mean_absolute_difference_as_percent_of_the_mean_size": 325.9, "mean_absolute_difference_in_changes_between_members_as_percent_of_their_mean_size": 37.0}}}, {"quantity": "the adsorption energy, in eV", "methods_and_checks": ["Plane-wave PAW DFT on slabs in VASP 6.6.1, with no zero-point terms. A learned potential proposed the structures, r²SCAN+rVV10 converged them, and any other method is a single point on those. Where 17 saddles from the same search were set against experiments, mostly for small molecules on silicon and metals, r²SCAN+rVV10's energy from the gas was off by 0.38 eV on average (70% of their mean size), and too low in 16. Against seven measured activation energies of eliminations from silanes, halodisilanes and germanes in the gas, r²SCAN+rVV10 with zero-point terms was off by 0.18 eV on average (8%), and missed our mark on the changes between like reactions (0.28 eV off, or about 100% of their mean size). On those molecules ωB97M-V (7%) and CCSD(T) (5%) met our marks. The highest step of one atom's removal didn't predict the measured activation energies of eight whole etches of Si and SiO₂, and missed our mark. Three of those, all by halogens or their atoms, had a stage for which no path to a stable product was found, and the other five were off by 0.8 eV on average (about 80%). These checks, and any counts of repeated searches, are from calculations in our DFT code, another code. The quickest 26 of 28 steps that were searched afresh in both codes had the same sort of outcome, though in one a search found only a part of the path. Their r²SCAN+rVV10 barriers and other energies differed by a mean 0.018 eV (under 2%), and by at most 0.05 eV but for two reaction energies (0.13 and 0.28 eV), whose searches probably found different products. The other 2 weren't compared. RPBE has no dispersion term, so can put a state that dispersion binds, as it does a large adsorbed molecule, far too high. The methods' agreement is therefore also counted without it."], "members": [{"member": "(NH₂)", "note": "Its own record lists a doubt. Its path starts with one bond already parted, for which no saddle was located. In its adsorbed complex a proton is shared or has passed to a base.", "r²SCAN+rVV10": -0.93, "HSE06-D3(BJ)": -0.86, "rev-vdW-DF2": -0.92, "RPBE": -0.54}, {"member": "F", "note": "Its own record lists a doubt.", "r²SCAN+rVV10": -0.73, "HSE06-D3(BJ)": -0.64, "rev-vdW-DF2": -0.67, "RPBE": -0.34}], "agreement": {"margin": 0.03, "all methods but RPBE": {"on_each_member's_sign": {"agree": 2, "disagree": 0}, "on_each_pair's_order": {"agree": 1, "disagree": 0}}, "all methods": {"on_each_member's_sign": {"agree": 2, "disagree": 0}, "on_each_pair's_order": {"agree": 1, "disagree": 0}}, "HSE06-D3(BJ) against r²SCAN+rVV10": {"on_each_member's_sign": {"agree": 2, "disagree": 0}, "on_each_pair's_order": {"agree": 1, "disagree": 0}, "mean_difference": 0.08, "mean_absolute_difference_as_percent_of_the_mean_size": 9.6, "mean_absolute_difference_in_changes_between_members_as_percent_of_their_mean_size": 10.0}, "rev-vdW-DF2 against r²SCAN+rVV10": {"on_each_member's_sign": {"agree": 2, "disagree": 0}, "on_each_pair's_order": {"agree": 1, "disagree": 0}, "mean_difference": 0.035, "mean_absolute_difference_as_percent_of_the_mean_size": 4.2, "mean_absolute_difference_in_changes_between_members_as_percent_of_their_mean_size": 25.0}, "RPBE against r²SCAN+rVV10": {"on_each_member's_sign": {"agree": 2, "disagree": 0}, "on_each_pair's_order": {"agree": 1, "disagree": 0}, "mean_difference": 0.39, "mean_absolute_difference_as_percent_of_the_mean_size": 47.0, "mean_absolute_difference_in_changes_between_members_as_percent_of_their_mean_size": 0.0}}}, {"quantity": "the reaction energy, in eV", "methods_and_checks": ["Plane-wave PAW DFT on slabs in VASP 6.6.1, with no zero-point terms. A learned potential proposed the structures, r²SCAN+rVV10 converged them, and any other method is a single point on those. Where 17 saddles from the same search were set against experiments, mostly for small molecules on silicon and metals, r²SCAN+rVV10's energy from the gas was off by 0.38 eV on average (70% of their mean size), and too low in 16. Against seven measured activation energies of eliminations from silanes, halodisilanes and germanes in the gas, r²SCAN+rVV10 with zero-point terms was off by 0.18 eV on average (8%), and missed our mark on the changes between like reactions (0.28 eV off, or about 100% of their mean size). On those molecules ωB97M-V (7%) and CCSD(T) (5%) met our marks. The highest step of one atom's removal didn't predict the measured activation energies of eight whole etches of Si and SiO₂, and missed our mark. Three of those, all by halogens or their atoms, had a stage for which no path to a stable product was found, and the other five were off by 0.8 eV on average (about 80%). These checks, and any counts of repeated searches, are from calculations in our DFT code, another code. The quickest 26 of 28 steps that were searched afresh in both codes had the same sort of outcome, though in one a search found only a part of the path. Their r²SCAN+rVV10 barriers and other energies differed by a mean 0.018 eV (under 2%), and by at most 0.05 eV but for two reaction energies (0.13 and 0.28 eV), whose searches probably found different products. The other 2 weren't compared. RPBE has no dispersion term, so can put a state that dispersion binds, as it does a large adsorbed molecule, far too high. The methods' agreement is therefore also counted without it."], "members": [{"member": "(NH₂)", "note": "Its own record lists a doubt. In its adsorbed complex a proton is shared or has passed to a base. It's to the lowest product found. The path's own is -2.26 eV in r²SCAN+rVV10.", "r²SCAN+rVV10": -2.32, "HSE06-D3(BJ)": -2.18, "rev-vdW-DF2": -1.97, "RPBE": -1.76}, {"member": "F", "note": "Its own record lists a doubt. It's to the lowest product found. The path's own is -2.20 eV in r²SCAN+rVV10.", "r²SCAN+rVV10": -2.25, "HSE06-D3(BJ)": -2.11, "rev-vdW-DF2": -1.9, "RPBE": -1.71}], "agreement": {"margin": 0.03, "all methods but RPBE": {"on_each_member's_sign": {"agree": 2, "disagree": 0}, "on_each_pair's_order": {"agree": 1, "disagree": 0}}, "all methods": {"on_each_member's_sign": {"agree": 2, "disagree": 0}, "on_each_pair's_order": {"agree": 1, "disagree": 0}}, "HSE06-D3(BJ) against r²SCAN+rVV10": {"on_each_member's_sign": {"agree": 2, "disagree": 0}, "on_each_pair's_order": {"agree": 1, "disagree": 0}, "mean_difference": 0.14, "mean_absolute_difference_as_percent_of_the_mean_size": 6.1, "mean_absolute_difference_in_changes_between_members_as_percent_of_their_mean_size": 0.0}, "rev-vdW-DF2 against r²SCAN+rVV10": {"on_each_member's_sign": {"agree": 2, "disagree": 0}, "on_each_pair's_order": {"agree": 1, "disagree": 0}, "mean_difference": 0.35, "mean_absolute_difference_as_percent_of_the_mean_size": 15.3, "mean_absolute_difference_in_changes_between_members_as_percent_of_their_mean_size": 0.0}, "RPBE against r²SCAN+rVV10": {"on_each_member's_sign": {"agree": 2, "disagree": 0}, "on_each_pair's_order": {"agree": 1, "disagree": 0}, "mean_difference": 0.55, "mean_absolute_difference_as_percent_of_the_mean_size": 24.1, "mean_absolute_difference_in_changes_between_members_as_percent_of_their_mean_size": 28.6}}}]}